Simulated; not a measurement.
{"formula": "NaScMo2O8", "space_group": "P-3m1", "property": "refractive index and optical absorption", "method": {"name": "r²SCAN by independent particles, moved to HSE06's gap, without excitons, local fields, phonons or spin–orbit coupling", "program": "dft", "known_error": "In our tests on 54 crystals with direct gaps over 1.2 eV, it missed the refractive index measured below the gap by 3% on average, while Abbe numbers were about a quarter too high, and absorption near the edge was often only half the measured."}, "notes": ["The onsets share the error of HSE06's gap. In our tests on 35 oxides of early transition metals to which it gave over 4 eV, HSE06's gap was always wider than the measured one, mostly an edge of absorption, by 1.0 eV on average.", "The remaining notes are on the crystal's structure and ground state.", "In a wide-gap oxide of Ti, V, Nb, Ta, Mo or W, the gap in r²SCAN is typically 0 to 15% below the measured edge of absorption, by our tests."], "structure": {"cell": {"a": 5.774, "c": 6.439}, "sites": [["Na", "1a", 0, 0, 0], ["Sc", "1b", 0, 0, 0.5], ["Mo", "2d", "1/3", "2/3", 0.2136], ["O", "2d", "1/3", "2/3", 0.9475], ["O", "6i", 0.1637, 0.8363, 0.2993]], "relaxed_in": "r²SCAN", "starting_structure": "a calculated one from the Open Quantum Materials Database"}, "values": {"refractive_index_at_long_wavelengths": 1.91, "electronic_permittivity": 3.66, "refractive_index_at_589_nm": 1.96, "refractive_index_at_589_nm_by_polarisation": {"across c": 1.95, "along c": 1.99}, "birefringence_at_long_wavelengths": 0.039, "birefringence_at_589_nm": 0.039, "abbe_number": 28, "onset_of_direct_absorption_at_1_per_μm_eV": 5.36, "onset_above_band_gap_eV": 0.16, "onset_of_direct_absorption_at_10_per_μm_eV": 5.46, "direct_absorption_at_589_nm_per_μm": 0, "efficiency_of_an_ideal_solar_cell_0.5_μm_thick_by_direct_absorption_percent": 0.0}, "ground_state": {"method": "r²SCAN", "program": "dft", "energy_above_hull_meV_per_atom": 10, "magnetic_order": "none"}, "notes_on_the_results": {"notes": ["Every transition is moved up by 1.09 eV, which makes the least direct gap 5.20 eV, as in HSE06. That is also its band gap.", "The transition across r²SCAN's least direct gap, at Γ, is forbidden or nearly so: its Kane energy 2|p|²/m is under 0.01 eV. The first transition at that point whose mean Kane energy is 1 eV or more lies 0.16 eV higher.", "The polarisations' onsets lie close together: their spread, from where one reaches 1 per μm to where all do, is 0.04 eV.", "Up to 12 eV, the mean ε₂, smoothed by 0.1 eV, has peaks of 7.8 at 6.3 eV, 4.2 at 8.6 eV, 4.7 at 9.7 eV and 3.5 at 10.5 eV.", "The remaining notes are on the crystal's structure and ground state.", "Another structure of this formula, one built by analogy with a form of NaInMo₂O₈, in space group P-1, lies 10 meV per atom below the crystal."]}, "run_times": {"this_property": ["HSE06 single point with band energies (12 atoms, 36 k-points, bands at 3 k-points): 13 s on 16 vCPUs (Intel Xeon).", "r²SCAN single point with independent-particle optics (12 atoms, 5×5×5 k-mesh, 102 bands, k·p interpolation between the k-points): 39 s on 4 vCPUs (Intel Xeon).", "r²SCAN single point with independent-particle optics (12 atoms, 5×5×5 k-mesh, 1 k-point for the optics, 38 empty bands): 14 s on 4 vCPUs (Intel Xeon).", "Together these used 7.0 vCPU-minutes."]}}